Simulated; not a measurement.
{"formula": "Rb2Ag2USe4", "space_group": "C2/m", "property": "relaxed structure and formation energy", "method": {"name": "r²SCAN+rVV10", "program": "dft", "known_error": "On compounds of Pa to Cm in our tests, with or without rVV10, it missed over 50 measured formation enthalpies by 0.07 to 0.08 eV per atom and 147 volumes by 2.2% on average. Its competing phases and elements may have used any of our builds. Put on one zero, their energies agreed within 0.13 meV per atom in nine of ten, but about one magnetic run in fifty ended in another state."}, "notes": ["A learned potential took the relaxation's first steps, and DFT finished it. No distortion of lower symmetry was looked for, except any that an order of spins or orbitals brings, so the crystal may be unstable against one.", "The hull is built from a list of measured and predicted phases of these elements, in the same method. Most of those were relaxed by a learned potential and then loosely by DFT, which in a few left the potential's cell as it was.", "In our tests the cohesive energies of 22 transition metals missed by 0.4 eV per atom on average, and a compound carries its elements' errors in proportion.", "In our tests the cohesive energies of Th to Cm missed by up to 1 eV per atom.", "A label such as Se1 counts that element's sites, in the structure's order.", "The formation energy is relative to bcc Rb, fcc Ag, α-U and trigonal Se.", "Our list of phases has no other structure of this formula, so none was compared.", "A partly filled 5f shell has several states in r²SCAN, and a calculation can end in one that is up to 0.1 eV per atom above the lowest, with another gap and another ranking of the magnetic orders.", "The moments on uranium are the spins alone, without the orbital moment, which opposes the spin and is usually as large or larger. The real moments on uranium, and their order, may be quite different, or they may vanish.", "Uranium has no stable isotope, so this crystal is radioactive.", "Its gap is called direct or indirect in the zone of the magnetic cell, which is twice as large as the crystal's primitive cell and folds its bands. r²SCAN puts the filled 5f levels of uranium too high and the empty ones too low, so the real gap may be much wider than r²SCAN's.", "r²SCAN+rVV10 can choose the wrong magnetic order, or give one to a crystal that really has none."], "values": {"formation_energy_eV_per_atom": -1.157, "energy_above_hull_meV_per_atom": 0, "cohesive_energy_eV_per_atom": 3.91, "band_gap_eV": 0.67, "gap_is_direct": false, "least_direct_gap_eV": 0.76, "density_g_per_cm3": 6.24, "volume_Å3_per_atom": 27.83, "magnetic_order": "antiferromagnetic", "kind_of_order_is_decided_in_this_method": true, "net_moment_μB_per_formula_unit": 0.0, "dimensions_of_bonding": 3, "is_polar": false, "nearest_neighbours_Å": {"Ag–Se": 2.63, "U–Se": 2.85, "Rb–Se": 3.45}, "neighbours": {"Rb": "7 Se at 3.45 to 3.58 Å", "Ag": "4 Se (1 at 2.63, 2 at 2.69 and 1 at 2.77 Å) and 2 Ag at 2.93 Å [AgSe₄ tetrahedron, angles 105 to 115°]", "U": "6 Se (2 at 2.85 and 4 at 2.90 Å) [USe₆ octahedron, angles 85 to 95°]", "Se1": "3 Ag (2 at 2.69 and 1 at 2.77 Å), 1 U at 2.85 Å and 3 Rb (2 at 3.45 and 1 at 3.47 Å)", "Se2": "1 Ag at 2.63 Å, 2 U at 2.90 Å and 4 Rb (2 at 3.56 and 2 at 3.58 Å)"}, "shortest_distances_of_other_pairs_Å": {"Ag–U": 3.57, "Rb–Ag": 3.76, "Rb–Rb": 3.9}, "lowest_mixture_of_other_formulas": [{"formula": "RbAgUSe3", "space_group": "Cmcm", "share_of_atoms": 0.5, "formation_energy_eV_per_atom": -1.283, "structure_is_from": "the Materials Project"}, {"formula": "Rb2Ag4Se3", "space_group": "C2/m", "share_of_atoms": 0.25, "formation_energy_eV_per_atom": -0.612, "structure_is_by_analogy": true}, {"formula": "Rb3USe4", "space_group": "P2/c", "share_of_atoms": 0.222, "formation_energy_eV_per_atom": -1.481, "structure_is_from": "Alexandria"}, {"formula": "Ag", "share_of_atoms": 0.028}], "energy_above_that_mixture_meV_per_atom": -33}, "structure": {"cell": {"a": 15.422, "b": 4.264, "c": 8.097, "beta": 109.81}, "sites": [["Rb", "4i", 0.1341, 0, 0.5705], ["Ag", "4i", 0.3177, 0, 0.0165], ["U", "2a", 0, 0, 0], ["Se", "4i", 0.1923, 0, 0.1928], ["Se", "4i", 0.4889, 0, 0.2348]], "relaxed_in": "r²SCAN+rVV10", "before_relaxation": {"source": "a calculated one from the Alexandria database", "space_group": "C2/m", "cell": {"a": 15.623, "b": 4.298, "c": 8.239, "beta": 109.4}, "sites": [["Rb", "4i", 0.1355, 0, 0.5724], ["Ag", "4i", 0.3192, 0, 0.017], ["U", "2a", 0, 0, 0], ["Se", "4i", 0.1905, 0, 0.1893], ["Se", "4i", 0.4899, 0, 0.2301]]}}, "notes_on_the_results": {"notes": ["Through its 4 Se, Ag shares edges with 2 Ag and 2 U, and corners with 2 Ag (Ag–Se–Ag 105°) and 1 U. Through its 6 Se, U shares edges with 4 Ag and 2 U, and corners with 2 Ag. That count leaves out Rb.", "The relaxed crystal is itself among the listed phases, one from Alexandria.", "Its bands and formation energy have no values with spin–orbit coupling, since the further runs for that didn't find the crystal's gap again, even without the coupling. In r²SCAN+rVV10 their gaps are 0.40 eV with it and none without it, on their own k-mesh."]}, "run_times": {"relaxation_and_ground_state": ["The learned potential PET-OMat, first guess at the structure, which DFT may not use (9 atoms): 12 s on 4 vCPUs (AMD EPYC).", "r²SCAN+rVV10 single point, 2 runs (9 atoms): 14 s (80 k-points, light settings) and 32 s (36 k-points, spin-polarised) on 4 vCPUs (Intel Xeon).", "r²SCAN+rVV10 single point, 3 runs (spin-polarised, light settings): from 24 s (18 atoms, 40 k-points) to 83 s (36 atoms, 36 k-points) on 16 vCPUs, summing to 2.8 min.", "r²SCAN+rVV10 relaxation (9 atoms, 80 k-points, spin-polarised, 6 steps): 3.1 min on 16 vCPUs (Intel Xeon).", "r²SCAN+rVV10 single point, 7 runs (spin-polarised): from 74 s (9 atoms, 144 k-points, light settings) to 4.2 min (18 atoms, 40 k-points, light settings) on 16 vCPUs, summing to 20 min.", "r²SCAN+rVV10 single point, 2 runs (9 atoms, 80 k-points, spin-polarised, light settings): 2.5 to 3.7 min each on 4 vCPUs (Intel Xeon).", "r²SCAN+rVV10 single point with band energies, 2 runs (18 atoms, 80 k-points, spin-polarised): 3.3 min (bands at 114 k-points) and 6.5 min (bands at 33 k-points) on 16 vCPUs.", "r²SCAN+rVV10 single point with band energies (18 atoms, 36 k-points, bands at 10 k-points, spin-polarised): 29 s on 16 vCPUs (Intel Xeon).", "r²SCAN+rVV10+SOC single point with band energies (18 atoms, 36 k-points, bands at 10 k-points): 2.7 min on 16 vCPUs (Intel Xeon).", "Together these used 11 vCPU-hours."]}}